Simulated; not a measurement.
{"formula": "PrFeSi", "space_group": "P4/nmm", "property": "magnetic ground state among collinear orders", "method": {"name": "r²SCAN", "program": "our DFT code", "known_error": "On metals of V to Ni other than oxides and halides in our tests, it told rightly whether a magnet has a net moment or is an antiferromagnet in 82 of 96, made strong magnets' net moments 14% too large on average, and gave moments to 13 of 22 that have no magnetic order. Its competing phases and elements may have used one too. Put on one zero, their energies agreed within 0.13 meV per atom in nine of ten, but about one magnetic run in fifty ended in another state."}, "notes": ["The moments are spins alone, and a site's is that within a sphere whose radius is about 0.4 of its atom's shortest bond.", "Pr is calculated as trivalent, with its 4f electrons held in the core, so their moment and levels are left out. Its PAW file is pslibrary's, regenerated with an added f projector that was set by agreement with VASP.", "r²SCAN puts the magnetic metals Cr, Fe and Co too low in energy beside many of their compounds, so one that has been made can seem unstable, most of all where that element is among its competing phases.", "r²SCAN can give a metal moments that are too large, or that the real one lacks, and can choose the wrong order."], "caution": "Some of these results are doubtful; see the notes after them.", "values": {"magnetic_order_without_4f_moments": "antiferromagnetic", "kind_of_order_is_decided_in_this_method": true, "net_moment_without_4f_moments_μB_per_formula_unit": 0.0, "site_moments_without_4f_moments_μB": {"Fe": [2.44, -2.44]}, "list_of_orders": [{"order": "the ground state's order (spins opposed in half of the Fe–Fe pairs at 2.95 Å, all at 4.17 Å and none at 6.92 Å)", "energy_meV_per_magnetic_atom": -195}, {"order": "spins opposed in half of the Fe–Fe pairs at 2.95 Å, all at 4.17 Å and all at 6.92 Å", "energy_meV_per_magnetic_atom": -172}, {"order": "spins opposed in all of the Fe–Fe pairs at 2.95 Å, none at 4.17 Å and all at 6.92 Å", "energy_meV_per_magnetic_atom": -136}, {"order": "spins opposed in all of the Fe–Fe pairs at 2.95 Å, none at 4.17 Å and none at 6.92 Å", "energy_meV_per_magnetic_atom": -126}, {"order": "parallel spins", "energy_meV_per_magnetic_atom": 0}]}, "structure": {"origin_choice": 2, "cell": {"a": 4.17, "c": 6.925}, "sites": [["Pr", "2c", 0.25, 0.25, 0.3226], ["Fe", "2a", 0.75, 0.25, 0], ["Si", "2c", 0.25, 0.25, 0.8214]], "relaxed_in": "r²SCAN", "starting_structure": "a calculated one from the Materials Project"}, "ground_state": {"method": "r²SCAN", "program": "our DFT code", "energy_above_hull_meV_per_atom": 70}, "notes_on_the_results": {"notes": ["By their coarse meshes of k-points, the list's energies can be several meV off.", "Spins are opposed in half of the Fe–Fe pairs at 2.95 Å and in all at 4.17 Å. The spins form alternating (110) layers, 2.9 Å apart.", "This is the lowest state found from 25 collinear starts. The list's distances and energies, per Fe, are from rougher runs with fewer k-points, on one structure close to the final one. With the two compared states relaxed and with the full k-points, this state lies 112 meV per Fe below parallel spins. The list leaves out further states, from −86 up.", "In its magnetic order, a distortion strains the crystal by up to 0.7%, which is averaged out in the structure that is given."]}}